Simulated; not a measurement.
{"property": "XPS core-level shifts at a defect", "host": "β-Ga₂O₃", "formula": "Ga2O3", "space_group": "C2/m", "defect": "Te on a site of O", "symbol": "Te_O(0)", "charge": 0, "series": ["Core-level shifts of the host's atoms around a guest on a site of O in β-Ga₂O₃"], "method": "Every value is calculated by DFT, and not measured, in the plane-wave PAW program VASP 6.6.1. The cell has 170 sites, on a lattice from r²SCAN in our DFT code, with one mean-value k-point, a cutoff of 410 eV, a finer grid for the density than usual and the PAW files Ga_d_GW, O and Te_GW. The start is the lowest state of this charge in an earlier search of many sites, shapes and spins, in r²SCAN and HSE06. Its relaxation is in the meta-GGA r²SCAN, as a closed shell. That state's bonds, charges and core levels are used to choose at most three atoms, within 5.5 Å of the defect. On that structure, r²SCAN, the screened hybrid HSE06 and the GGA PBEsol give each one's binding energy as the difference of two total energies (ΔSCF), without and with a whole core hole. Its electron leaves the cell, the valence electrons relax, and the atoms and the other core electrons are held. The hole has no spin, and there is no spin–orbit coupling. Such an energy holds a constant of the PAW file, so only its shift is given, from a reference in the same supercell. Our own code aligns each cell with the perfect one by its far atoms' core levels, and takes out the potential of a charged defect's images, as Kumagai and Oba's point charges (Phys. Rev. B 89, 195205) in the crystal's calculated static permittivity. Bader charges are from critic2, with the smooth valence density summed in the whole density's basins, so they can differ from all-electron ones. The warm-ups start from neutral atoms' density, which in a charged cell draws a harmless warning from VASP's mixer (BRMIX).", "definitions": "A positive shift is to a higher binding energy. It's that between two peaks of one sample, with one Fermi level, in the limit of few defects. A defect that moves the Fermi level also moves all the peaks together, which isn't counted. A charged defect's own potential is counted, with no screening by free carriers or by a nearby defect of the other sign. The initial-state part is from the Kohn–Sham core level in the ground state, and the screening part is the rest, which is negative where the electrons screen the hole better than at the reference. The final state is the one that an SCF with a closed shell reached, and there are no satellites, widths or intensities. Few atoms lie beside a dilute defect, so a shift doesn't show that its peak could be seen. A small v is a vacancy.", "lab_check": "This method missed its lab check, whose mark was a mean miss of 25%. On 36 shifts of a host's atom with one or two known bonds changed, r²SCAN's mean miss was 0.63 eV, or 56% of the measured shifts' mean size (59% in HSE06 and 52% in PBEsol). Of the 34 that were measured at 0.3 eV or more, it gave 33 the right sign and 1 almost no shift, but it gave the smaller shift of Si–H in silicon the wrong sign. All are lines of O, C, Si, Ge or As, so no metal's line was checked, and none was measured at a lone defect in a bulk crystal. They are of the same bond at a surface, at an interface or in a film, where its strain, screening and charge differ. Our shift was too large in 13 of the 14 where our defect was charged (mostly O–H), and too small in 15 of the 22 where it was neutral. On 6 shifts between two forms of a guest, mostly in heavily doped or implanted samples, r²SCAN's mean miss was 2.55 eV (89%), with every sign right. Most of that miss is from two shifts in SiO₂ between forms of opposite charge, which it made about 2.5 times too large.", "known_error": "In our tests in r²SCAN, a cell about twice as large moved 35 shifts at 16 charged defects by a mean 0.02 eV (1.5% of their mean size) and at most 0.08, and 12 shifts at 6 neutral ones by a mean 0.04 eV (6%) and at most 0.15, at a deep defect in silicon. A cutoff of 600 eV with harder PAW files for the light elements moved 20 shifts by a mean 0.01 eV (0.7%). Like atoms' core levels in the perfect cells differ by up to 0.04 eV, and mostly by under 0.01, so a shift of under 0.1 eV means little. Searching 47 defects again, with three times the random moves, found a state that was over 0.1 eV lower at 5 of their 154 stable charges (3%), all in oxides.", "notes": ["Te's own line isn't given, as this defect is the reference for Te's other forms in this crystal."], "lines": [{"line": "Ga 2p", "atom": "Ga2", "which": "the Ga whose bonds the defect changes most, or one of several such, which is on or near a site of its own, 2.4 Å from the nearest part of the defect", "neighbours_in_r²SCAN": "3 O at 1.82 to 1.85 Å and 1 Te at 2.43 Å", "Bader_charge_in_r²SCAN_e": 1.68, "against": "the line of Ga on the same kind of site in the perfect crystal", "shift_eV": {"r²SCAN": 0.14, "HSE06": 0.14, "PBEsol": 0.13}, "shift_from_the_mean_line_of_all_its_sites_eV": {"r²SCAN": 0.19, "HSE06": 0.18, "PBEsol": 0.19}, "agreement_between_methods": "The three methods agree on the sign. They span 0.01 eV, or 7% of their mean size.", "parts_in_r²SCAN_eV": {"initial_state": 0.57, "screening": -0.43}, "alignment_and_images_included_in_r²SCAN_eV": 0.16, "reference_sites_in_r²SCAN": [{"is_this_atom's": true, "share": 0.5, "neighbours": "4 O at 1.84 to 1.87 Å", "Bader_charge_e": 1.91, "shift_from_the_mean_eV": 0.04}, {"share": 0.5, "neighbours": "6 O at 1.94 to 2.08 Å", "Bader_charge_e": 2.0, "shift_from_the_mean_eV": -0.04}]}, {"line": "O 1s", "atom": "O10", "which": "of the O at and around the defect, the one with the largest initial-state shift, which is on or near a site of its own, 2.9 Å from the nearest part of the defect", "neighbours_in_r²SCAN": "4 Ga at 1.90 to 2.13 Å", "Bader_charge_in_r²SCAN_e": -1.31, "against": "the line of O on the same kind of site in the perfect crystal", "shift_eV": {"r²SCAN": -0.47, "HSE06": -0.47, "PBEsol": -0.44}, "shift_from_the_mean_line_of_all_its_sites_eV": {"r²SCAN": -0.37, "HSE06": -0.37, "PBEsol": -0.33}, "agreement_between_methods": "The three methods agree on the sign. They span 0.03 eV, or 7% of their mean size.", "parts_in_r²SCAN_eV": {"initial_state": -0.3, "screening": -0.17}, "alignment_and_images_included_in_r²SCAN_eV": 0.16, "reference_sites_in_r²SCAN": [{"is_this_atom's": true, "share": 0.33, "neighbours": "4 Ga at 1.87 to 2.08 Å", "Bader_charge_e": -1.31, "shift_from_the_mean_eV": 0.1}, {"share": 0.33, "neighbours": "3 Ga at 1.84 to 1.94 Å", "Bader_charge_e": -1.3, "shift_from_the_mean_eV": 0.12}, {"share": 0.33, "neighbours": "3 Ga at 1.84 to 1.94 Å", "Bader_charge_e": -1.3, "shift_from_the_mean_eV": -0.22}]}, {"line": "O 1s", "atom": "O17", "which": "of the O at and around the defect, the one with the largest positive initial-state shift, which is on or near a site of its own, 4.3 Å from the nearest part of the defect", "neighbours_in_r²SCAN": "4 Ga at 1.87 to 2.13 Å", "Bader_charge_in_r²SCAN_e": -1.31, "against": "the line of O on the same kind of site in the perfect crystal", "shift_eV": {"r²SCAN": 0.24, "HSE06": 0.24, "PBEsol": 0.22}, "shift_from_the_mean_line_of_all_its_sites_eV": {"r²SCAN": 0.34, "HSE06": 0.34, "PBEsol": 0.33}, "agreement_between_methods": "The three methods agree on the sign. They span 0.02 eV, or 9% of their mean size.", "parts_in_r²SCAN_eV": {"initial_state": 0.19, "screening": 0.05}, "alignment_and_images_included_in_r²SCAN_eV": 0.16, "reference_sites_in_r²SCAN": [{"is_this_atom's": true, "share": 0.33, "neighbours": "4 Ga at 1.87 to 2.08 Å", "Bader_charge_e": -1.31, "shift_from_the_mean_eV": 0.1}, {"share": 0.33, "neighbours": "3 Ga at 1.84 to 1.94 Å", "Bader_charge_e": -1.3, "shift_from_the_mean_eV": 0.12}, {"share": 0.33, "neighbours": "3 Ga at 1.84 to 1.94 Å", "Bader_charge_e": -1.3, "shift_from_the_mean_eV": -0.22}]}], "structure_in_r²SCAN": {"shape": "One Te lies 0.55 Å from a 3-fold site of O, with 5 Ga at 2.43 to 2.91 Å and 6 O at 2.82 to 3.09 Å. The site of O that holds Te is of kind 3 of 3, which has 3 Ga at 1.84 to 1.94 Å in the perfect crystal.", "largest_force_eV_per_Å": 0.03, "triplet_above_the_closed_shell_at_this_structure_and_k_point_eV": 2.73, "nearest_and_most_shifted_atoms": {"columns": "atom, x, y and z (Å from the defect's middle), Bader charge (e), and initial-state shift (eV; Ga 2p and O 1s) from its own site in the perfect crystal, or for one of the defect's own atoms from its reference", "rows": ["Te1 0.000 0.000 0.000 -0.53 –", "Ga2 -1.180 0.004 -2.123 +1.68 +0.57", "Ga3 -0.952 1.695 1.532 +1.77 +0.26", "Ga4 -0.942 -1.689 1.549 +1.78 +0.25", "O5 2.106 -1.550 -1.069 -1.30 -0.20", "O6 2.097 1.564 -1.076 -1.30 -0.19", "Ga7 2.357 -1.509 0.783 +1.89 +0.04", "Ga8 2.362 1.523 0.771 +1.89 +0.04", "O9 1.092 1.612 2.180 -1.31 -0.30", "O10 1.090 -1.608 2.194 -1.31 -0.30", "O11 -1.024 0.005 2.866 -1.31 -0.09", "O12 0.411 0.009 -3.065 -1.30 +0.05", "O13 -0.534 -3.139 0.254 -1.30 -0.09", "O14 -0.539 3.143 0.233 -1.30 -0.07", "Ga15 2.335 0.006 -2.240 +1.99 +0.17", "O16 -2.041 -1.597 -1.969 -1.28 +0.14", "O17 -1.045 3.100 2.825 -1.31 +0.19"]}, "primitive_cell_Å": ["0.0000 3.0398 0.0000", "-1.3888 0.0000 5.6410", "6.1283 -1.5199 0.0022"], "supercell_matrix": [[-2, -2, -1], [-4, 1, 0], [1, -1, -2]], "nearest_image_Å": 12.6}, "run_times": ["r²SCAN relaxation in VASP, with core levels and a triplet's single point (170 atoms): 2,035 s on 16 vCPUs (AMD EPYC).", "r²SCAN relaxation of the perfect cell in VASP, with core levels (170 atoms): 1,010 s on 16 vCPUs (AMD EPYC).", "r²SCAN single point in VASP, and its Bader charges in critic2, 2 runs (170 atoms): 614 to 645 s each on 16 vCPUs (AMD EPYC).", "r²SCAN single points without a core hole and with each, in VASP, from a semilocal warm-up, 3 runs (170 atoms): 1,488 to 2,180 s each on 16 vCPUs (AMD EPYC).", "HSE06 single point without a core hole, in VASP, from a semilocal warm-up, 2 runs (170 atoms): 2,408 to 4,271 s each on 16 vCPUs (AMD EPYC).", "HSE06 single point with a core hole, in VASP, from a semilocal warm-up, 8 runs (170 atoms): 2,048 to 3,472 s each on 16 vCPUs (AMD EPYC, Intel Xeon).", "PBEsol single points without a core hole and with each, in VASP, from a semilocal warm-up, 3 runs (170 atoms): 679 to 977 s each on 16 vCPUs (AMD EPYC, Intel Xeon).", "PBEsol single point without a core hole, in VASP, from a semilocal warm-up (170 atoms): 371 s on 16 vCPUs (AMD EPYC)."]}